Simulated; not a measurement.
{"title": "Further dissociation, on bare Cu(111): first ZnEt₂ dissociates at its bond to Et; and in this step the fragment gives Et to the face", "sort": "further dissociation", "process": "Steps of this sort occur in chemical vapour and atomic layer deposition. These molecules and this surface are one of many combinations that were calculated for comparison, and need not be a working process.", "equation": "ZnEt* → Zn* + Et*", "notation": "A star marks what is bound to the surface. Et is ethyl.", "surface": "bare Cu(111), carrying the product of ZnEt₂ → ZnEt* + Et*. Its Zn atom is bonded to three Cu of the face's own", "molecules": ["ZnEt₂, diethylzinc (DEZ)"], "series": [{"series": "on several surfaces: first ZnEt₂ dissociates at its bond to Et; and in this step the fragment gives Et to the face", "what_changes": "the surface", "here": "bare Cu(111)"}, {"series": "on bare Cu(111): ZnEt₂ loses one Et after another, the first as it arrives from the gas", "what_changes": "the number of ligands already lost", "here": 1}], "method": {"slab": "The slab was cut from the bulk crystal, with 4 atomic layers. The lowest 2 are held at the bulk's places. The cell has r²SCAN+rVV10's own lattice constants. For this record DFT relaxed all but the 32 held atoms of the slab's 79 (Cu₆₄ZnC₄H₁₀), in a periodic cell of 10.07 by 10.07 Å at 120° (0.88 nm²) that is 25 Å high.", "dft": "Plane-wave PAW DFT in our DFT code, with a cutoff of 510 eV (around which the plane waves fade out), a 4×4 mesh of k-points shifted from Γ by 0.5 and 0.5 of a step, Gaussian smearing of 0.2 eV and a dipole correction. Structures were converged on r²SCAN+rVV10's own forces, to 0.03 eV/Å unless a doubt says otherwise, by our optimiser, in which a learned potential only chooses the next point. Each energy is then a single point with a search for lower electronic states, magnetic ones included. The values in rev-vdW-DF2 and RPBE are such single points on r²SCAN+rVV10's structures, and not those methods' own minima or saddles. RPBE has no dispersion term, so can put a state that dispersion binds, as it does a large adsorbed molecule, far too high.", "search": "Paths were searched with the potential PET-MAD (PET-MAD-S 1.6, learned from r²SCAN without spin), with D3(BJ) added. From 3 choices of reacting atoms it relaxed 223 poses with the bonds half made, tried to climb from 32 of them to saddles, and drove the bonds from 20 other starts, and found 52 paths, repeats included. A second learned potential made 156 further searches for saddles. 9 of the lowest paths were then tried in DFT. The record gives one that runs downhill from the gas if there is one, and otherwise the lowest, preferring those without side reactions. Each saddle has a negative curvature in DFT, and was followed down on both sides. A lower path, or another reaction altogether, may exist.", "zero_point_terms": "They are harmonic, from the vibrations of 11 atoms at and around the reacting bonds, with all the others held. Each is for r²SCAN+rVV10's own states, and needn't suit a method whose value is between others.", "warnings": "The optimiser's points go through the program's interface for dynamics, which can warn of a trajectory's energy whenever the search jumps to an unrelated structure. A real change of electronic state at a given structure shows against its single point, and is then listed as a doubt."}, "known_errors": ["This sort of step hasn't been checked against measurements. Where 17 of our saddles' energies from the gas were set against experiments, mostly for small molecules on silicon and metals, r²SCAN+rVV10 was off by 0.38 eV on average (70% of their mean size), and too low in 16. On the same structures the error was 0.30 eV (55%) in rev-vdW-DF2, 0.28 eV (51%) in RPBE.", "In 97 random steps of this kind, searched with one potential, a second search with twice the tries found a path more than 0.1 eV lower, or one with no barrier, in 16, where barriers averaged 0.9 eV. Three slower ones hadn't ended, and neither search can find a mechanism that wasn't among its routes.", "On our structures, mostly of non-metals, VASP's single points repeated 133 of r²SCAN+rVV10's barriers to 0.008 eV on average (1% of their mean size), and 159 reaction energies to 0.012 eV (1%). A finer k-mesh moved such values by under 0.01 eV on average (under 1%), and by 0.17 eV at most.", "Energies are electronic ones, extrapolated to no smearing, with no zero-point, thermal or entropy terms and no spin–orbit coupling. They hold for this slab and coverage, and the slab's size wasn't varied for this case."], "doubts": ["Some of these results are doubtful; see the notes after them."], "reacting_bonds": {"site_and_mechanism": "towards a Cu atom bonded to nine Cu and one Zn", "bonds_to_break": ["Zn65–C74"], "pairs_that_the_search_drew_together": ["C74–Cu56"]}, "outcome": "One saddle was found on the path.", "values": [{"quantity": "barrier", "definition": "The energy of the saddle less that of the surface before the step.", "eV": {"r²SCAN+rVV10": 0.97, "rev-vdW-DF2": 0.97, "RPBE": 1.33}, "agreement": "The slab's 2 methods with dispersion span 0.00 eV, or 0% of r²SCAN+rVV10's value.", "zero_point_term_to_add_eV": {"r²SCAN+rVV10": -0.05}}, {"quantity": "reverse barrier", "definition": "The energy of the saddle less that of the path's end.", "eV": {"r²SCAN+rVV10": 0.28, "rev-vdW-DF2": 0.29, "RPBE": 0.22}, "agreement": "The slab's 2 methods with dispersion span 0.01 eV, or 4% of r²SCAN+rVV10's value.", "zero_point_term_to_add_eV": {"r²SCAN+rVV10": -0.01}}, {"quantity": "reaction energy", "definition": "The energy of the path's end less that of the surface before the step. It's negative where the step releases energy. The product is the minimum in which this path ends, and may not be the lowest.", "eV": {"r²SCAN+rVV10": 0.68, "rev-vdW-DF2": 0.67, "RPBE": 1.11}, "agreement": "The slab's 2 methods with dispersion agree on the sign, and span 0.01 eV, or 1% of r²SCAN+rVV10's value. RPBE, without dispersion, has the same sign as r²SCAN+rVV10.", "zero_point_term_to_add_eV": {"r²SCAN+rVV10": -0.04}}], "rate_constants": {"about": "log₁₀ of rates in s⁻¹ over one saddle at one site, by harmonic transition-state theory. Each takes its method's energies, and r²SCAN+rVV10's quantum vibrations of the atoms that the zero-point terms cover, with those under 50 cm⁻¹ raised to that. The spread is that of the methods with dispersion. It isn't the whole error, since tunnelling, other paths, anharmonic motion and the other atoms' entropy are left out. None is given where a barrier is too low for the theory, or from a molecule that the method binds by under 3kT. They haven't been checked against measurements, and aren't rates of growth or etching.", "tables": [{"of": "From the surface before the step over the saddle.", "rates": [{"celsius": 100, "log10_per_second": {"r²SCAN+rVV10": -0.2, "rev-vdW-DF2": -0.2, "RPBE": -5.2}, "spread_in_decades": 0.0}, {"celsius": 200, "log10_per_second": {"r²SCAN+rVV10": 2.4, "rev-vdW-DF2": 2.4, "RPBE": -1.5}, "spread_in_decades": 0.0}, {"celsius": 300, "log10_per_second": {"r²SCAN+rVV10": 4.1, "rev-vdW-DF2": 4.1, "RPBE": 0.9}, "spread_in_decades": 0.0}, {"celsius": 400, "log10_per_second": {"r²SCAN+rVV10": 5.4, "rev-vdW-DF2": 5.4, "RPBE": 2.6}, "spread_in_decades": 0.0}]}, {"of": "Backwards from the path's end over the saddle.", "rates": [{"celsius": 100, "log10_per_second": {"r²SCAN+rVV10": 8.5, "rev-vdW-DF2": 8.3, "RPBE": 9.3}, "spread_in_decades": 0.2}, {"celsius": 200, "log10_per_second": {"r²SCAN+rVV10": 9.2, "rev-vdW-DF2": 9.1, "RPBE": 9.9}, "spread_in_decades": 0.1}, {"celsius": 300, "log10_per_second": {"r²SCAN+rVV10": 9.8, "rev-vdW-DF2": 9.7, "RPBE": 10.3}, "spread_in_decades": 0.1}, {"celsius": 400, "log10_per_second": {"r²SCAN+rVV10": 10.1, "rev-vdW-DF2": 10.0, "RPBE": 10.6}, "spread_in_decades": 0.1}]}]}, "notes": ["A separate search over sites and conformers found no product of this equation alone that lies more than 0.05 eV below this path's."], "states": {"about": "All of these are r²SCAN+rVV10's, unless a key names another method. An atom's number is its place in the cell, and a bonded neighbour is any atom within about 1.3 times the sum of the covalent radii, which at a saddle can be a mere contact. Energies count from the surface before the step, with any arriving gas far away. An imaginary wavenumber is from DFT's curvature along a direction that the optimiser's model gave, so its size is a lower limit. A d band's centre is taken from 10 eV below the Fermi level to 5 eV above. The dipole is the whole cell's, and is positive where its positive end is on top.", "in_order": [{"state": "the surface before the step", "is": "a minimum", "energy_eV": 0.0, "lengths_Å": {"Zn65–C74": 1.96, "C74–Cu56": 4.09}, "bonded_neighbours_Å": {"Cu56": "9 Cu at 2.49 to 2.55, Zn65 2.50", "Zn65": "C74 1.96, Cu53 2.42, Cu57 2.49, Cu56 2.50", "C74": "H79 1.09, H78 1.09, C73 1.53, Zn65 1.96"}, "bader_charges_e": {"Cu56": -0.07, "Zn65": 0.52, "C74": -0.28}, "work_function_eV": 4.39, "d_band_centres_from_the_fermi_level_eV": {"Cu56": -2.85, "Zn65": -6.82}, "dipole_e_Å": 0.27}, {"state": "the path's start", "is": "a minimum", "energy_eV": -0.01, "lengths_Å": {"Zn65–C74": 1.96, "C74–Cu56": 4.1}, "other_bonds_since_the_reactants": "Cu63–C67 formed, and Cu60–C67 parted"}, {"state": "the saddle", "is": "a saddle", "energy_eV": 0.97, "lengths_Å": {"Zn65–C74": 2.51, "C74–Cu56": 2.06}, "imaginary_wavenumber_per_cm": 85, "bonded_neighbours_Å": {"Cu56": "C74 2.06, 9 Cu at 2.52 to 2.74, Zn65 2.76", "Zn65": "Cu57 2.34, Cu53 2.34, Cu58 2.58, Cu56 2.76", "C74": "H78 1.10, H79 1.12, C73 1.53, Cu56 2.06"}, "bader_charges_e": {"Cu56": 0.15, "Zn65": 0.31, "C74": -0.25}, "work_function_eV": 3.93, "dipole_e_Å": 0.49, "other_bonds_since_the_reactants": "Cu58–Zn65 and Cu63–C67 formed, and Cu60–C67 parted"}, {"state": "the path's end", "is": "a minimum", "energy_eV": 0.68, "lengths_Å": {"Zn65–C74": 4.13, "C74–Cu56": 2.14}, "bonded_neighbours_Å": {"Cu56": "C74 2.14, 9 Cu at 2.44 to 2.61", "Zn65": "Cu58 2.40, Cu57 2.42, Cu53 2.43", "C74": "H79 1.10, H78 1.11, C73 1.53, Cu56 2.14, Cu51 2.22"}, "bader_charges_e": {"Cu56": 0.14, "Zn65": 0.15, "C74": -0.31}, "work_function_eV": 3.91, "dipole_e_Å": 0.51, "other_bonds_since_the_reactants": "Cu51–C74, Cu58–Zn65 and Cu63–C67 formed, and Cu56–Zn65 and Cu60–C67 parted"}]}, "structures": {"about": "Positions in Å of the reacting groups and the atoms that hold them, with the vacuum along +z. The slab is periodic in its plane, so two bonded atoms may be printed a cell apart. The minima and saddles are r²SCAN+rVV10's.", "the path's start": "Cu51 2.51 1.45 12.13; Cu53 2.51 5.82 12.14; Cu56 3.76 3.63 12.12; Cu57 5.03 5.83 12.13; Cu58 3.76 7.96 12.13; Zn65 3.76 5.08 14.12; C73 5.48 4.24 16.25; C74 4.08 4.81 16.03; H78 3.31 4.13 16.41; H79 3.96 5.77 16.55", "the saddle": "Cu51 2.51 1.46 12.12; Cu53 2.42 5.84 12.04; Cu56 3.76 3.69 12.44; Cu57 5.12 5.84 12.05; Cu58 3.77 7.92 12.22; Zn65 3.77 6.01 13.94; C73 4.92 2.95 15.12; C74 3.67 3.56 14.49; H78 2.80 2.90 14.63; H79 3.35 4.43 15.12", "the path's end": "Cu51 2.55 1.47 12.22; Cu53 2.49 5.82 12.12; Cu56 3.75 3.59 12.28; Cu57 5.05 5.80 12.13; Cu58 3.77 8.01 12.10; Zn65 3.78 6.58 14.03; C73 4.55 2.17 14.87; C74 3.30 2.48 14.05; H78 2.54 1.69 14.25; H79 2.81 3.39 14.42"}, "notes_on_the_results": {"doubts": ["By the path's start, Cu63–C67 formed too. The equation doesn't show that, and the energies include it."]}, "run_times": ["search for the lowest product with the learned potential PET-MAD and D3(BJ), 2 runs (79 atoms): 268 to 692 s each on 16 vCPUs (AMD EPYC).", "first guesses at the step's saddles with the learned potential PET-MAD and D3(BJ), 2 runs (79 atoms): 336 to 477 s each on 16 vCPUs (AMD EPYC, Intel Xeon).", "relaxations with a learned potential, and not DFT, 2 runs (79 atoms): 30 to 44 s each on one shared H100.", "checks of the proposed structures with the learned potential PET-MAD and D3(BJ), 3 runs (79 atoms): 12 to 69 s each on 8 vCPUs (AMD EPYC, Intel Xeon).", "r²SCAN+rVV10 relaxation in our DFT code, with the learned potential PET-MAD choosing the steps, 11 runs (64 to 79 atoms): 72 to 627 s each on 16 vCPUs (AMD EPYC, Intel Xeon).", "r²SCAN+rVV10 single point in our DFT code, with a search for lower electronic states, 14 runs (64 to 79 atoms): 537 to 2,065 s each on 16 vCPUs (AMD EPYC, AMD EPYC 9755, Intel Xeon).", "r²SCAN+rVV10 relaxation of a molecule in our DFT code, with the learned potential PET-MAD choosing the steps (15 atoms): 26 s on 8 vCPUs (AMD EPYC).", "r²SCAN+rVV10 single point of a molecule in our DFT code, with a search for lower electronic states (15 atoms): 30 s on 8 vCPUs (AMD EPYC).", "search for the step's paths with the learned potential PET-MAD and D3(BJ) (79 atoms): 2,055 s on 16 vCPUs (AMD EPYC).", "searches for saddles and their ends with a learned potential, and not DFT, 3 runs (79 atoms): 7 to 32 s each on one shared H100.", "turning groups about their bonds, with no energies: 2 s on 4 vCPUs (AMD EPYC).", "r²SCAN+rVV10 search for saddles and their ends in our DFT code, with the learned potential PET-MAD choosing the steps (79 atoms): 6,436 s on 16 vCPUs (Intel Xeon).", "rev-vdW-DF2 single point in our DFT code, with a search for lower electronic states (79 atoms): 731 s on 16 vCPUs (AMD EPYC 9755).", "RPBE single point in our DFT code, with a search for lower electronic states (79 atoms): 566 s on 16 vCPUs (AMD EPYC 9755).", "rev-vdW-DF2 single points on 2 structures in our DFT code, with a search for lower electronic states (79 atoms): 2,712 s on 16 vCPUs (Intel Xeon).", "RPBE single points on 2 structures in our DFT code, with a search for lower electronic states (79 atoms): 1,364 s on 16 vCPUs (AMD EPYC 9755).", "r²SCAN+rVV10 force constants by finite differences in our DFT code, 3 runs (79 atoms): 3,235 to 6,002 s each on 16 vCPUs (AMD EPYC 9755, Intel Xeon, Intel Xeon 6975P-C)."]}